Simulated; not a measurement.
{"formula": "Li5FeSi2O8", "space_group": "C2", "property": "refractive index and optical absorption", "method": {"name": "r²SCAN+U by independent particles, moved to HSE06's gap, without excitons, local fields, phonons or spin–orbit coupling", "program": "dft", "known_error": "We have no test on magnets, and in our tests on 54 other crystals with direct gaps over 1.2 eV, it missed the refractive index measured below the gap by 3% on average."}, "notes": ["In a magnet one shift for all transitions is crude, and those within an ion's own shell, which colour many such crystals, are missing.", "The onsets share the error of HSE06's gap. In our tests on 44 magnetic insulators of 3d metals, HSE06 missed the measured gap, mostly an edge of absorption, by 0.7 eV on average, and was usually too wide.", "The remaining notes are on the crystal's structure and ground state.", "In our tests on oxides, the gap in r²SCAN with a U missed measured ones by 0.5 eV on average, and was about as often too wide as too narrow.", "r²SCAN+U can choose the wrong magnetic order, or give one to a crystal that really has none."], "values": {"refractive_index_at_long_wavelengths": 1.66, "electronic_permittivity": 2.76, "refractive_index_at_589_nm": 1.69, "refractive_index_at_589_nm_by_polarisation": {"at 34° from c": 1.67, "at 34° from a": 1.69, "along b": 1.71}, "birefringence_at_long_wavelengths": 0.034, "birefringence_at_589_nm": 0.039, "abbe_number": 33, "onset_of_direct_absorption_at_1_per_μm_eV": 4.12, "onset_above_band_gap_eV": 0.1, "onset_of_direct_absorption_at_10_per_μm_eV": 4.44, "direct_absorption_at_589_nm_per_μm": 0, "efficiency_of_an_ideal_solar_cell_0.5_μm_thick_by_direct_absorption_percent": 0.0}, "structure": {"cell": {"a": 7.275, "b": 7.38, "c": 6.224, "beta": 90.51}, "sites": [["Li", "2a", 0, 0, 0], ["Li", "2a", 0, 0.351, 0], ["Li", "2b", 0, 0.3674, 0.5], ["Li", "4c", 0.1857, 0.6548, 0.7634], ["Fe", "2b", 0, 0.9947, 0.5], ["Si", "4c", 0.1745, 0.6644, 0.2436], ["O", "4c", 0.0299, 0.5004, 0.25], ["O", "4c", 0.0439, 0.8513, 0.2587], ["O", "4c", 0.1955, 0.1631, 0.5329], ["O", "4c", 0.1974, 0.1712, 0.9639]], "relaxed_in": "r²SCAN+U (U = 2.5 eV on Fe)", "starting_structure": "a calculated one from the Alexandria database"}, "ground_state": {"method": "r²SCAN+U", "program": "dft", "energy_above_hull_meV_per_atom": 24, "magnetic_order": "antiferromagnetic"}, "notes_on_the_results": {"notes": ["Every transition is moved up by 1.15 eV, which makes the least direct gap 4.03 eV, as in HSE06. That is also its band gap, to within 0.02 eV.", "The transition across r²SCAN+U's least direct gap is forbidden or nearly so: its Kane energy 2|p|²/m is under 0.01 eV. No transition at that point up to 3.0 eV higher has a mean Kane energy of 1 eV.", "The polarisations' onsets lie close together: their spread, from where one reaches 1 per μm to where all do, is 0.04 eV.", "Up to 11 eV, the mean ε₂, smoothed by 0.1 eV, has peaks of 0.97 at 4.6 eV, 0.97 at 5.3 eV, 1.3 at 6.8 eV and 1.1 at 8.2 eV."]}, "run_times": {"this_property": ["HSE06 single point with band energies (32 atoms, 24 k-points, bands at 5 k-points, spin-polarised): 2.1 min on 16 vCPUs (Intel Xeon).", "r²SCAN+U single point with independent-particle optics (32 atoms, 5×5×5 k-mesh, 177 bands, k·p interpolation between the k-points, spin-polarised): 59 s on 16 vCPUs (AMD EPYC).", "r²SCAN+U single point with independent-particle optics (32 atoms, 5×5×5 k-mesh, 1 k-point for the optics, 56 empty bands, spin-polarised): 48 s on 16 vCPUs (Intel Xeon).", "Together these used 63 vCPU-minutes."]}}